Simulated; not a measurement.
{"formula": "TiAs2O7", "space_group": "P2_1/c", "property": "relaxed structure and formation energy", "method": {"name": "r²SCAN", "program": "dft", "known_error": "On oxides and halides in our tests, it missed measured formation enthalpies by 0.07 eV per atom and volumes by 1% on average. Its competing phases and elements may have used any of our builds. Put on one zero, their energies agreed within 0.13 meV per atom in nine of ten, but about one magnetic run in fifty ended in another state."}, "notes": ["A learned potential took the relaxation's first steps, and DFT finished it. No distortion of lower symmetry was looked for, except any that an order of spins or orbitals brings, so the crystal may be unstable against one.", "The hull is built from a list of measured and predicted phases of these elements, in the same method. Most of those were relaxed by a learned potential and then loosely by DFT, which in a few left the potential's cell as it was.", "In our tests the cohesive energies of 22 transition metals missed by 0.4 eV per atom on average, and a compound carries its elements' errors in proportion.", "A label such as As1 counts that element's sites, in the structure's order.", "The formation energy is relative to ω-Ti (lower in r²SCAN than its usual form), black As (not its usual form) and O₂ molecules.", "In a wide-gap oxide of Ti, V, Nb, Ta, Mo or W, the gap in r²SCAN is typically 0 to 15% below the measured edge of absorption, by our tests."], "structure": {"cell": {"a": 5.129, "b": 12.952, "c": 9.63, "beta": 120.93}, "sites": [["Ti", "4e", 0.1394, 0.1535, 0.3454], ["As", "4e", 0.2678, 0.6893, 0.5608], ["As", "4e", 0.3779, 0.0157, 0.6901], ["O", "4e", 0.031, 0.1802, 0.1261], ["O", "4e", 0.1399, 0.5344, 0.2414], ["O", "4e", 0.1832, 0.7417, 0.1787], ["O", "4e", 0.2232, 0.1151, 0.5627], ["O", "4e", 0.3153, 0.5622, 0.6305], ["O", "4e", 0.4087, 0.2252, 0.9265], ["O", "4e", 0.4819, 0.0727, 0.3796]], "relaxed_in": "r²SCAN", "before_relaxation": {"source": "a measured one from the Crystallography Open Database", "space_group": "P2_1/c", "cell": {"a": 5.099, "b": 12.879, "c": 9.573, "beta": 120.87}, "sites": [["Ti", "4e", 0.143, 0.1541, 0.3467], ["As", "4e", 0.2643, 0.6886, 0.5599], ["As", "4e", 0.3775, 0.0156, 0.6906], ["O", "4e", 0.0378, 0.1794, 0.1273], ["O", "4e", 0.1373, 0.5346, 0.242], ["O", "4e", 0.1819, 0.7431, 0.179], ["O", "4e", 0.226, 0.1165, 0.5648], ["O", "4e", 0.3146, 0.5612, 0.6306], ["O", "4e", 0.411, 0.2246, 0.9276], ["O", "4e", 0.486, 0.0729, 0.3811]]}}, "values": {"formation_energy_eV_per_atom": -1.896, "energy_above_hull_meV_per_atom": 0, "cohesive_energy_eV_per_atom": 4.93, "band_gap_eV": 3.44, "gap_is_direct": false, "least_direct_gap_eV": 3.47, "density_g_per_cm3": 3.75, "volume_Å3_per_atom": 13.72, "magnetic_order": "none", "dimensions_of_bonding": 3, "is_polar": false, "nearest_neighbours_Å": {"As–O": 1.66, "Ti–O": 1.92}, "neighbours": {"Ti": "6 O (3 at 1.92 and 3 at 1.97 Å) [TiO₆ octahedron, angles 86 to 93°]", "As1 and As2": "4 O at 1.66 to 1.75 Å [AsO₄ tetrahedron, angles 103 to 115°]", "O1, O2, O3, O4, O6 and O7": "1 As at 1.66 to 1.67 Å and 1 Ti at 1.92 to 1.97 Å (As–O–Ti 131 to 148°)", "O5": "2 As at 1.74 and 1.75 Å (126° apart)"}, "lowest_mixture_of_other_formulas": [{"formula": "As2O5", "space_group": "P2_12_12_1", "share_of_atoms": 0.7, "formation_energy_eV_per_atom": -1.209, "structure_is_from": "the Materials Project"}, {"formula": "TiO2", "space_group": "I4_1/amd", "share_of_atoms": 0.3, "formation_energy_eV_per_atom": -3.326, "structure_is_from": "the Materials Project"}], "energy_above_that_mixture_meV_per_atom": -52}, "measured": ["Measured at 298 K: a = 5.099 Å, b = 12.879 Å, c = 9.573 Å and β = 120.87° (European Journal of Solid State and Inorganic Chemistry 30, 761, 1993; COD 4030526). The relaxed volume is 1.7% larger. In the measured cell, the relaxed fractional coordinates put every atom within 0.04 Å of its measured place.", "Measured: volume 13.49 Å³/atom (298 K, diffraction)."], "notes_on_the_results": {"notes": ["Through its 6 O, Ti shares corners with 6 As. Through its 4 O, each As shares corners with 3 Ti and 1 As (As–O–As 126°).", "The TiO₂ in the mixture lies 14 meV per atom below its usual form, which is in space group P4_2/mnm (COD 9001681).", "Another structure of this formula, a measured one (COD 4030527) in space group C2/c, lies 5 meV per atom above the crystal, which counts as a tie, and its volume is about 8% smaller.", "The relaxed crystal is itself among the listed phases, one from the Materials Project, and the Materials Project or the COD lists a sample in its space group.", "No moments survive from a start with parallel spins.", "The band gap is indirect, from a point near k = (0.44, 0, −0.39) to the zone-boundary point k = (0.5, 0.5, 0). The least direct gap lies at the zone-boundary point k = (0.5, 0, −0.5). Here k is in the reciprocal axes of the conventional cell."]}, "run_times": {"relaxation_and_ground_state": ["The learned potential PET-MAD, first guess at the structure, which DFT may not use (40 atoms): 16 s on 4 vCPUs (AMD EPYC).", "r²SCAN single point, 2 runs (40 atoms): 17 s (24 k-points, spin-polarised) and 28 s (80 k-points) on 16 vCPUs (AMD EPYC).", "r²SCAN relaxation (40 atoms, 24 k-points, 7 steps): 23 s on 16 vCPUs (AMD EPYC).", "r²SCAN single point with band energies, 4 runs (40 atoms, 24 k-points): from 12 s (bands at 5 k-points) to 29 s (bands at 50 k-points) on 16 vCPUs (AMD EPYC), summing to 87 s.", "Together these used 42 vCPU-minutes."]}}